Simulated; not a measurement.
{"formula": "Hf4Co2AsP", "space_group": "Pm", "property": "Bader charges", "method": {"name": "r²SCAN, with Bader's analysis of the density", "program": "our DFT code", "known_error": "In our tests on over 100 crystals, our DFT code's and VASP's mean charges of an element differed by 0.01 e in the median, and by about 0.3 e at most, in perchlorates, where our DFT code's match a calculation with all the electrons."}, "notes": ["A Bader charge is not an oxidation state: in a salt it's usually smaller, and in an alloy it also counts how the atoms share the space.", "Our own script averages the atoms' charges, and gives any maximum of the density on a bond between two like atoms of a non-metal or metalloid to those atoms.", "Electrons between the atoms, as in an electride, count as an atom's unless the density has a maximum there.", "The values leave out spin–orbit coupling.", "The remaining notes are on the crystal's structure and ground state.", "r²SCAN puts the magnetic metals Cr, Fe and Co too low in energy beside many of their compounds, so one that has been made can seem unstable, most of all where that element is among its competing phases."], "values": {"mean_charges_e": {"Hf": 1.53, "Co": -1.48, "As": -1.52, "P": -1.65}, "mean_basin_volumes_Å3": {"Hf": 14.2, "Co": 17.4, "As": 21.1, "P": 19.8}}, "structure": {"cell": {"a": 5.214, "b": 3.609, "c": 7.436, "beta": 109.07}, "sites": [["Hf", "1a", 0, 0, 0], ["Hf", "1a", 0.4716, 0, 0.486], ["Hf", "1b", 0.0773, 0.5, 0.6556], ["Hf", "1b", 0.534, 0.5, 0.1209], ["Co", "1a", 0.4139, 0, 0.8519], ["Co", "1b", 0.1444, 0.5, 0.272], ["As", "1a", 0.9032, 0, 0.3558], ["P", "1b", 0.637, 0.5, 0.7756]], "relaxed_in": "r²SCAN", "starting_structure": "a calculated one from the Open Quantum Materials Database"}, "ground_state": {"method": "r²SCAN", "program": "our DFT code", "energy_above_hull_meV_per_atom": 47, "magnetic_order": "none"}, "run_times": {"this_property": ["Our DFT code, r²SCAN single point with Bader charges (8 atoms, 672 k-points): 48 s on 16 vCPUs (AMD EPYC)."]}}